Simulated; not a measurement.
{"series": "Zn on Sb's site in different crystals", "what_changes": "the host, in order of its band gap", "about": "These values are gathered from the members' own records, and the series may have further members that aren't given here. A pair of members is compared in the methods that have both. The methods disagree on it if two put it in opposite orders, each by more than any stated margin, and it's otherwise too close to tell if one is within that margin. Signs are counted likewise. A percentage is null where the mean size is within the margin. Agreement between methods doesn't show that they're right.", "quantities": [{"quantity": "the donor level, at which it stops being positive, in eV below the conduction-band bottom", "methods_and_checks": ["Each member is one guest atom in a supercell at one k-point, corrected for the cell's size, and usually by a larger cell in r²SCAN, which in narrow gaps has four. With VASP its structures were searched for in PBEsol and relaxed in r²SCAN, with rVV10 where that is named. The hybrids HSE06 and DD-RSH-CAM, in our DFT code, start mainly from those and from each other's, and r²SCAN's levels are set against HSE06's band edges, so the three aren't independent. Spin–orbit coupling is left out. Where an element has several sites, members may be on different ones. A value that isn't settled is left out, and the members' own records have further doubts. On 104 measured levels r²SCAN was 14% of the gap off on average, which passed our mark. It missed on 3d metals on a site and in Ge. On 105 measured levels HSE06 was 13% of the gap off on average, which passed our mark. It missed on 3d metals on a site, on interstitials and in Ge. On 98 measured levels DD-RSH-CAM was 16% of the gap off on average, which passed our mark. It missed on 3d metals on a site, on interstitials, in Ge, on single acceptors, on interstitial hydrogen and on 3d metals. The tests of the method as it's run here weren't blind: the calculation, and our rules for which values count, were refined after results on those cases had been seen, though nothing was fitted to them. In earlier blind tests against measurement, all three passed our mark on hydrogen and missed it on single donors, and r²SCAN passed it on 3d metals and missed it on single acceptors. A level in the gap is never negative, so the tally of signs says nothing here."], "members": [{"member": "Sb2Te3 (R-3m)", "note": "None was found in each method."}, {"member": "BiSbTe3 (P2/m)", "note": "None was found in each method."}, {"member": "Sb2Se3 (Pnma)", "note": "It is (+1/−1) in each method.", "r²SCAN+rVV10": 1.06, "HSE06": 1.0, "DD-RSH-CAM": 1.01}, {"member": "Sb2S3 (Pnma)", "note": "It is (+1/−1) in each method.", "r²SCAN+rVV10": 1.25, "HSE06": 1.23, "DD-RSH-CAM": 1.2}], "agreement": {"margin": 0.05, "all methods": {"on_each_member's_sign": {"agree": 2, "disagree": 0}, "on_each_pair's_order": {"agree": 1, "disagree": 0}}, "HSE06 against r²SCAN+rVV10": {"on_each_member's_sign": {"agree": 2, "disagree": 0}, "on_each_pair's_order": {"agree": 1, "disagree": 0}, "mean_difference": -0.04, "mean_absolute_difference_as_percent_of_the_mean_size": 3.5, "mean_absolute_difference_in_changes_between_members_as_percent_of_their_mean_size": 21.1}, "DD-RSH-CAM against r²SCAN+rVV10": {"on_each_member's_sign": {"agree": 2, "disagree": 0}, "on_each_pair's_order": {"agree": 1, "disagree": 0}, "mean_difference": -0.05, "mean_absolute_difference_as_percent_of_the_mean_size": 4.3, "mean_absolute_difference_in_changes_between_members_as_percent_of_their_mean_size": 0.0}}}, {"quantity": "the acceptor level, at which it turns negative, in eV above the valence-band top", "methods_and_checks": ["Each member is one guest atom in a supercell at one k-point, corrected for the cell's size, and usually by a larger cell in r²SCAN, which in narrow gaps has four. With VASP its structures were searched for in PBEsol and relaxed in r²SCAN, with rVV10 where that is named. The hybrids HSE06 and DD-RSH-CAM, in our DFT code, start mainly from those and from each other's, and r²SCAN's levels are set against HSE06's band edges, so the three aren't independent. Spin–orbit coupling is left out. Where an element has several sites, members may be on different ones. A value that isn't settled is left out, and the members' own records have further doubts. On 104 measured levels r²SCAN was 14% of the gap off on average, which passed our mark. It missed on 3d metals on a site and in Ge. On 105 measured levels HSE06 was 13% of the gap off on average, which passed our mark. It missed on 3d metals on a site, on interstitials and in Ge. On 98 measured levels DD-RSH-CAM was 16% of the gap off on average, which passed our mark. It missed on 3d metals on a site, on interstitials, in Ge, on single acceptors, on interstitial hydrogen and on 3d metals. The tests of the method as it's run here weren't blind: the calculation, and our rules for which values count, were refined after results on those cases had been seen, though nothing was fitted to them. In earlier blind tests against measurement, all three passed our mark on hydrogen and missed it on single donors, and r²SCAN passed it on 3d metals and missed it on single acceptors. A level in the gap is never negative, so the tally of signs says nothing here."], "members": [{"member": "Sb2Te3 (R-3m)", "note": "A hydrogen-like model gives it in each method.", "r²SCAN+rVV10": 0.0, "HSE06": 0.0, "DD-RSH-CAM": 0.0}, {"member": "BiSbTe3 (P2/m)", "note": "A hydrogen-like model gives it in each method.", "r²SCAN+rVV10": 0.0, "HSE06": 0.0, "DD-RSH-CAM": 0.0}, {"member": "Sb2Se3 (Pnma)", "note": "It is (+1/−1) in each method.", "r²SCAN+rVV10": 0.35, "HSE06": 0.45, "DD-RSH-CAM": 0.36}, {"member": "Sb2S3 (Pnma)", "note": "It is (+1/−1) in each method.", "r²SCAN+rVV10": 0.58, "HSE06": 0.61, "DD-RSH-CAM": 0.61}], "agreement": {"margin": 0.05, "all methods": {"on_each_member's_sign": {"agree": 2, "disagree": 0, "too_close_to_tell": 2}, "on_each_pair's_order": {"agree": 5, "disagree": 0, "too_close_to_tell": 1}}, "HSE06 against r²SCAN+rVV10": {"on_each_member's_sign": {"agree": 2, "disagree": 0, "too_close_to_tell": 2}, "on_each_pair's_order": {"agree": 5, "disagree": 0, "too_close_to_tell": 1}, "mean_difference": 0.0325, "mean_absolute_difference_as_percent_of_the_mean_size": 14.0, "mean_absolute_difference_in_changes_between_members_as_percent_of_their_mean_size": 15.8}, "DD-RSH-CAM against r²SCAN+rVV10": {"on_each_member's_sign": {"agree": 2, "disagree": 0, "too_close_to_tell": 2}, "on_each_pair's_order": {"agree": 5, "disagree": 0, "too_close_to_tell": 1}, "mean_difference": 0.01, "mean_absolute_difference_as_percent_of_the_mean_size": 4.3, "mean_absolute_difference_in_changes_between_members_as_percent_of_their_mean_size": 4.8}}}, {"quantity": "formation energy from the elements at 0 K, with the Fermi level in mid-gap, in eV", "methods_and_checks": ["The guest comes from its element at 0 K, and any atom that it replaces returns to its own, so no compound limits their chemical potentials. The Fermi level is in the middle of HSE06's gap, and each method has its own lowest charge there. The elements have r²SCAN's structures and magnetic orders in each method, but for weak moments and moves worth under 0.05 eV, and any change that r²SCAN found in a larger supercell is added in each. Unless it's noted otherwise, the r²SCAN and rev-vdW-DF2 values are VASP's, shifted by our DFT code's difference from it on single points in r²SCAN. The HSE06 value comes from the same code and supercells as its levels, with no dispersion forces. The rev-vdW-DF2 value comes from single points in VASP on r²SCAN's structures and spins, at each charge within 0.5 eV of the lowest in r²SCAN. HSE06's and rev-vdW-DF2's formation energies haven't been checked against measurements."], "members": [{"member": "Sb2Te3 (R-3m)", "r²SCAN+rVV10": -0.45, "HSE06": -0.68, "rev-vdW-DF2": -0.34}, {"member": "BiSbTe3 (P2/m)", "r²SCAN+rVV10": -0.29, "HSE06": -0.51, "rev-vdW-DF2": -0.12}, {"member": "Sb2Se3 (Pnma)", "r²SCAN+rVV10": -0.26, "HSE06": -0.44, "rev-vdW-DF2": -0.08}, {"member": "Sb2S3 (Pnma)", "r²SCAN+rVV10": -0.42, "HSE06": -0.64, "rev-vdW-DF2": -0.22}], "agreement": {"margin": 0.1, "all methods": {"on_each_member's_sign": {"agree": 3, "disagree": 0, "too_close_to_tell": 1}, "on_each_pair's_order": {"agree": 3, "disagree": 0, "too_close_to_tell": 3}}, "HSE06 against r²SCAN+rVV10": {"on_each_member's_sign": {"agree": 4, "disagree": 0}, "on_each_pair's_order": {"agree": 4, "disagree": 0, "too_close_to_tell": 2}, "mean_difference": -0.213, "mean_absolute_difference_as_percent_of_the_mean_size": 59.9, "mean_absolute_difference_in_changes_between_members_as_percent_of_their_mean_size": 21.4}, "rev-vdW-DF2 against r²SCAN+rVV10": {"on_each_member's_sign": {"agree": 3, "disagree": 0, "too_close_to_tell": 1}, "on_each_pair's_order": {"agree": 3, "disagree": 0, "too_close_to_tell": 3}, "mean_difference": 0.165, "mean_absolute_difference_as_percent_of_the_mean_size": 46.5, "mean_absolute_difference_in_changes_between_members_as_percent_of_their_mean_size": 40.0}}}]}